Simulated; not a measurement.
{"formula": "CuAgAu", "space_group": "C2/m", "property": "orbital make-up of the electronic states", "method": {"name": "r²SCAN, with Löwdin's projections of the states", "program": "our DFT code", "known_error": "In our tests on 61 crystals, our DFT code and VASP agreed within 0.05 eV on a centre and 1 point on a share nine times in ten, but another choice of orbitals often changes a share by 10 to 60% of itself, and typically moves a centre by 0.1 eV, or by 0.3 for an early metal's d and 0.7 for a metal's p."}, "notes": ["Our DFT code projects the states on free atoms' orbitals, made orthogonal by Löwdin's method, and our own script averages over energy, so counts and shares are approximate.", "A shell's centre is the mean energy of the middle 80% of its filled states, over all its element's atoms, and its marks are the means around their 10% and 90% points. Its count includes its share of the bonds, so a formally empty shell has one too.", "Energies are from the Fermi level, and states are counted down to −12 eV. A shell may have gaps between its marks, so its centre is a mean and needn't be a level. Weight in a distant band can pull a mark far out, and the centre too.", "Densities of states are of both spins, and are converged to about 5%, except beside narrow peaks and in dips. Those at the Fermi level are averaged over about 0.1 eV, so beside a steep edge they take in its tail.", "These states are calculated without spin–orbit coupling, which would split Au 5d."], "caution": "Some of these results are doubtful; see the notes after them.", "structure": {"cell": {"a": 9.357, "b": 2.829, "c": 7.645, "beta": 113.81}, "sites": [["Cu", "4i", 0.1827, 0, 0.0831], ["Ag", "4i", 0.1642, 0, 0.5892], ["Au", "4i", 0.4975, 0, 0.7821]], "relaxed_in": "r²SCAN", "starting_structure": "a calculated one from the Alexandria database"}, "values": {"filled_shells": {"Cu 3d": {"electrons_per_atom": 9.8, "centre_eV": -2.55, "lower_mark_eV": -4.4, "upper_mark_eV": -1.8}, "Ag 4d": {"electrons_per_atom": 9.9, "centre_eV": -4.81, "lower_mark_eV": -6.4, "upper_mark_eV": -3.2}, "Au 5d": {"electrons_per_atom": 9.8, "centre_eV": -4.69, "lower_mark_eV": -6.3, "upper_mark_eV": -2.5}}, "states_at_the_fermi_level_per_eV_per_atom": 0.25, "mean_states_per_eV_per_atom_in_ranges_from_the_fermi_level": {"−1.5 to 0 eV": 0.29, "−0.3 to 0 eV": 0.25, "0 to 0.3 eV": 0.26, "0 to 1.5 eV": 0.26}, "shares_at_the_fermi_level_percent": {"Cu 3d": 12, "Au 5d": 10, "Ag 4d": 5, "the rest": 73}, "states_at_the_fermi_level_per_eV_per_atom_of_its_element": {"Cu 3d": 0.089, "Ag 4d": 0.04, "Au 5d": 0.073}}, "ground_state": {"method": "r²SCAN", "program": "our DFT code", "energy_above_hull_meV_per_atom": 30, "magnetic_order": "none"}, "notes_on_the_results": {"notes": ["Within 1.5 eV of the Fermi level the density of states, per eV and atom and averaged over about 0.1 eV, is highest (0.39) at the lower end of that range. Within 1.5 eV of the Fermi level it is lowest (0.25) at +1.05 eV.", "The rest of the states lies in shells that aren't named, such as most elements' outer s, or in no orbital, as between the atoms. At the Fermi level it is so large that the named shells are a poor description. Most metals' empty p shells aren't projected on, so their neighbours' counts and shares take in part of that weight."]}, "run_times": {"this_property": ["Our DFT code, r²SCAN single point with density of states (6 atoms, 13×13×13 k-mesh, 25×25×25 k-mesh for the density of states): 94 s on 16 vCPUs (AMD EPYC)."]}}